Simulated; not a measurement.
{"material": "amorphous Al₀.₇Si₀.₃O₁.₂N₀.₃ on 4H-SiC", "family": "amorphous insulators on GaN and silicon carbide", "design": {"channel": "4H-SiC", "host": "Al", "guest": "Si", "share": 0.3, "nitrogen": 0.2}, "what": "one cell of amorphous Al₀.₇Si₀.₃O₁.₂N₀.₃", "formula": "Al35N15O60Si15", "method": "Quenched from the melt with the learned potential PET-MAD, which also gave the vibrations, and relaxed with its cell in r²SCAN (our DFT code). The gap with vibrations is from one snapshot, so its difference from the gap at rest is noisy. A gap is at Γ. It passes over one filled level for every 20 anions, and up to as many empty ones that are spread over fewer than ten atoms. Our DFT code is version 0.2.0, and VASP is version 6.6.1, in our patched build r10. PET-MAD gives forces in two ways, as the gradient of its energy and by a quicker direct prediction, which needn't agree with it. This cell was quenched with the gradient, and the glasses in the method's own check against measurements with the direct forces. The optical permittivity is from r²SCAN in VASP.", "check_against_measurements": {"summary": "Barriers for holes were compared with 18 photoemission values from three groups, mostly of simple oxides on GaN. A change of insulator within one group's values was 0.63 eV off, against 1.03 eV for predicting no change, but among the metal oxides alone it was hardly better than predicting no change. Barriers for electrons failed the same check (1.6 eV off, no better than no change), and oxynitrides, the interface's own dipole and the other properties are unchecked.", "properties": {"barrier for holes": {"bar": "missed, with an error in a change of 0.63 eV, where 0.5 was allowed and predicting no change gives 1.03", "least_change_taken_as_resolved": "0.65 eV"}}, "failed": {"barrier for electrons": "an error in a change of 1.63 eV, against a bar of 0.50 and 1.60 for predicting no change"}}, "known_limit": "Against 12 measured cases on GaN and SiC, ten of this method's conduction edges were within about 0.8 eV, as often high as low. MgO's was about 3 eV too low, and that of an oxide of Al and Ti 1.5 eV too high. So a change in the barrier for electrons between insulators was no better than predicting none.", "caveats": ["By our own rule, a cell is partly crystallised if its cations' strongest Bragg peak is over half a perfect crystal's. Glassy ones have 0.15 to 0.4 of it, and some lie between.", "The hybrid's gaps of these glasses can miss those of real films by about 2 eV either way. Silica's is 9.9 eV against a measured 8.9 (Afanas'ev and Stesmans, 2000), and MgO's barriers on GaN are 2.3 eV for holes and 0.1 for electrons, against a measured 1.2 and 2.8 (Supardan and colleagues, 2019)."], "quench_ps": 14.1, "partly_crystallised": false, "density_g_cm3": 2.59, "optical_permittivity_zz": 2.663, "gap_ev": {"r2scan": 3.788, "hse06": 4.721, "dielectric_dependent_pbe0": 6.625, "dielectric_dependent_pbe0_with_vibrations": 6.364}, "cations": {"Al": {"anions_around": 4.143, "median_bond_angstrom": 1.813}, "Si": {"anions_around": 4.0, "median_bond_angstrom": 1.679}}, "largest_force_left_ev_angstrom": 0.039, "structure_from_learned_potential": {"lattice_angstrom": [[11.744, 0.0, 0.0], [0.0, 11.744, 0.0], [0.0, 0.0, 11.744]], "sites_fractional": [["O", 0.6646, 0.0541, 0.243], ["O", 0.6963, 0.6161, 0.0593], ["Si", 0.7476, 0.0997, 0.9543], ["O", 0.1194, 0.5086, 0.344], ["Al", 0.8654, 0.398, 0.2374], ["O", 0.723, 0.3698, 0.1893], ["O", 0.2035, 0.8575, 0.7168], ["Al", 0.8409, 0.7339, 0.7418], ["Al", 0.6092, 0.973, 0.1303], ["O", 0.7665, 0.2436, 0.3945], ["O", 0.8945, 0.2432, 0.2359], ["O", 0.7604, 0.4936, 0.8486], ["Si", 0.6211, 0.118, 0.5582], ["Al", 0.9269, 0.7694, 0.3482], ["O", 0.6412, 0.0185, 0.9948], ["Al", 0.9275, 0.2019, 0.095], ["O", 0.2333, 0.8731, 0.1615], ["Si", 0.7195, 0.7192, 0.1576], ["O", 0.4175, 0.9215, 0.7421], ["Al", 0.7752, 0.3272, 0.5263], ["O", 0.9141, 0.2635, 0.552], ["O", 0.3078, 0.0034, 0.5414], ["O", 0.2582, 0.0797, 0.7802], ["Al", 0.4397, 0.8173, 0.8802], ["N", 0.9086, 0.5963, 0.7122], ["O", 0.8604, 0.0003, 0.6236], ["Al", 0.5639, 0.3115, 0.5973], ["O", 0.0818, 0.4734, 0.9142], ["N", 0.8306, 0.9841, 0.9041], ["O", 0.4703, 0.9454, 0.1471], ["O", 0.6935, 0.2264, 0.6087], ["Al", 0.7873, 0.6136, 0.938], ["Al", 0.0162, 0.7533, 0.909], ["O", 0.4509, 0.0543, 0.3517], ["O", 0.7675, 0.4239, 0.652], ["O", 0.9388, 0.3171, 0.0033], ["Al", 0.7118, 0.8769, 0.9331], ["Al", 0.3352, 0.9485, 0.0964], ["O", 0.5384, 0.5318, 0.8628], ["N", 0.0516, 0.4423, 0.5599], ["Al", 0.0724, 0.8261, 0.6442], ["O", 0.2853, 0.0968, 0.0331], ["Si", 0.5304, 0.9945, 0.7739], ["Si", 0.0144, 0.3205, 0.6376], ["N", 0.1394, 0.2467, 0.9233], ["O", 0.0592, 0.8952, 0.5185], ["Al", 0.3442, 0.0619, 0.8993], ["N", 0.4643, 0.7026, 0.987], ["Si", 0.0304, 0.3482, 0.9059], ["O", 0.326, 0.5185, 0.9316], ["Al", 0.5801, 0.3543, 0.1326], ["O", 0.6882, 0.6379, 0.4494], ["Al", 0.058, 0.977, 0.3956], ["Al", 0.9247, 0.2156, 0.395], ["O", 0.3291, 0.3085, 0.0526], ["O", 0.7076, 0.1792, 0.8524], ["O", 0.8281, 0.8551, 0.431], ["O", 0.5553, 0.2577, 0.2513], ["O", 0.3538, 0.9195, 0.9464], ["N", 0.9583, 0.3585, 0.7709], ["O", 0.9352, 0.6741, 0.475], ["Al", 0.5663, 0.7023, 0.3663], ["Al", 0.7921, 0.7265, 0.5131], ["O", 0.7527, 0.7426, 0.8685], ["O", 0.3128, 0.224, 0.3526], ["O", 0.6945, 0.8398, 0.0901], ["Al", 0.9081, 0.9754, 0.76], ["Si", 0.9369, 0.633, 0.1327], ["O", 0.9026, 0.4202, 0.3849], ["N", 0.9666, 0.4983, 0.1732], ["O", 0.3699, 0.6937, 0.7918], ["Si", 0.1759, 0.2035, 0.3091], ["Si", 0.1048, 0.5359, 0.2089], ["O", 0.4892, 0.5935, 0.4321], ["Al", 0.2223, 0.7133, 0.7552], ["Al", 0.2903, 0.9712, 0.6772], ["Al", 0.1292, 0.1564, 0.7955], ["N", 0.9238, 0.6573, 0.9933], ["O", 0.9229, 0.0581, 0.4143], ["O", 0.039, 0.8624, 0.015], ["O", 0.6015, 0.0399, 0.6725], ["Si", 0.8615, 0.4658, 0.7468], ["O", 0.1605, 0.2335, 0.171], ["N", 0.2145, 0.526, 0.1205], ["Al", 0.541, 0.6176, 0.0879], ["Al", 0.4641, 0.2076, 0.3617], ["O", 0.0262, 0.0492, 0.8254], ["Al", 0.3099, 0.0578, 0.4094], ["Si", 0.5927, 0.5479, 0.5115], ["O", 0.1264, 0.6785, 0.6408], ["N", 0.9678, 0.8258, 0.7688], ["O", 0.0209, 0.8699, 0.289], ["Si", 0.4281, 0.6036, 0.8882], ["O", 0.5973, 0.6803, 0.2191], ["N", 0.8434, 0.7057, 0.2242], ["N", 0.6881, 0.03, 0.4703], ["O", 0.4858, 0.4817, 0.1243], ["N", 0.5047, 0.1978, 0.5138], ["O", 0.1075, 0.2248, 0.6671], ["O", 0.5804, 0.8861, 0.8489], ["O", 0.006, 0.0813, 0.078], ["Al", 0.342, 0.4505, 0.0762], ["Al", 0.6288, 0.4784, 0.7578], ["Al", 0.0954, 0.8387, 0.1591], ["O", 0.7511, 0.7793, 0.6384], ["Al", 0.586, 0.9865, 0.3611], ["N", 0.0748, 0.2772, 0.3803], ["O", 0.5688, 0.8436, 0.3691], ["O", 0.566, 0.3013, 0.9981], ["O", 0.4823, 0.1083, 0.8486], ["N", 0.1709, 0.0625, 0.3412], ["O", 0.1552, 0.6882, 0.8893], ["O", 0.0651, 0.6831, 0.1828], ["Al", 0.0112, 0.5896, 0.5935], ["Al", 0.7148, 0.212, 0.2524], ["O", 0.7831, 0.1605, 0.0722], ["O", 0.5818, 0.5646, 0.6454], ["Al", 0.575, 0.244, 0.8659], ["Si", 0.22, 0.2251, 0.0453], ["Al", 0.9841, 0.9956, 0.9656], ["Al", 0.1807, 0.5598, 0.9698], ["Si", 0.8229, 0.9869, 0.4923], ["Si", 0.0437, 0.4131, 0.4174], ["O", 0.5551, 0.341, 0.7459], ["O", 0.6223, 0.4116, 0.495]]}, "structure_after_r2scan": {"lattice_angstrom": [[11.859, 0.048, -0.185], [0.048, 11.825, 0.28], [-0.185, 0.28, 11.601]], "sites_fractional": [["O", 0.6672, 0.0628, 0.2375], ["O", 0.6984, 0.6143, 0.0572], ["Si", 0.753, 0.0954, 0.9466], ["O", 0.1226, 0.5087, 0.3482], ["Al", 0.8705, 0.3919, 0.2274], ["O", 0.7245, 0.3612, 0.1839], ["O", 0.1974, 0.8586, 0.7174], ["Al", 0.8384, 0.7367, 0.737], ["Al", 0.6158, 0.9727, 0.1292], ["O", 0.7719, 0.2458, 0.3999], ["O", 0.8971, 0.2379, 0.2358], ["O", 0.7543, 0.4937, 0.8401], ["Si", 0.6216, 0.1161, 0.5609], ["Al", 0.9263, 0.774, 0.3446], ["O", 0.6473, 0.0184, 0.9906], ["Al", 0.9347, 0.195, 0.0971], ["O", 0.2395, 0.8699, 0.1697], ["Si", 0.721, 0.7142, 0.1568], ["O", 0.4129, 0.9238, 0.7473], ["Al", 0.7873, 0.3126, 0.5348], ["O", 0.9245, 0.2556, 0.5571], ["O", 0.3065, 0.006, 0.5449], ["O", 0.2539, 0.0768, 0.7846], ["Al", 0.4364, 0.8184, 0.8863], ["N", 0.9016, 0.5982, 0.707], ["O", 0.864, 0.0031, 0.6177], ["Al", 0.5627, 0.3129, 0.5946], ["O", 0.0832, 0.4723, 0.911], ["N", 0.832, 0.9795, 0.8996], ["O", 0.4768, 0.9538, 0.147], ["O", 0.6927, 0.2251, 0.6109], ["Al", 0.7863, 0.6119, 0.9332], ["Al", 0.0158, 0.7549, 0.9099], ["O", 0.4503, 0.0535, 0.355], ["O", 0.777, 0.4237, 0.6306], ["O", 0.9473, 0.3183, 0.0106], ["Al", 0.7132, 0.874, 0.931], ["Al", 0.3392, 0.9477, 0.104], ["O", 0.5282, 0.5283, 0.8743], ["N", 0.0475, 0.4447, 0.5602], ["Al", 0.0673, 0.826, 0.643], ["O", 0.2885, 0.0966, 0.037], ["Si", 0.5268, 0.9939, 0.7769], ["Si", 0.0157, 0.3243, 0.6427], ["N", 0.1397, 0.2459, 0.9243], ["O", 0.0547, 0.8924, 0.5122], ["Al", 0.3459, 0.062, 0.9034], ["N", 0.4615, 0.6987, 0.9915], ["Si", 0.0313, 0.3486, 0.9075], ["O", 0.3204, 0.5189, 0.9353], ["Al", 0.5791, 0.3482, 0.1303], ["O", 0.6841, 0.6393, 0.4514], ["Al", 0.0548, 0.9776, 0.3878], ["Al", 0.9306, 0.218, 0.3957], ["O", 0.3287, 0.3067, 0.0602], ["O", 0.7057, 0.1799, 0.8455], ["O", 0.8281, 0.8595, 0.4224], ["O", 0.5559, 0.2585, 0.2578], ["O", 0.3542, 0.9191, 0.9538], ["N", 0.9541, 0.3597, 0.772], ["O", 0.9324, 0.6761, 0.4721], ["Al", 0.5696, 0.7126, 0.3604], ["Al", 0.7911, 0.7267, 0.5078], ["O", 0.7499, 0.7433, 0.8617], ["O", 0.3119, 0.2206, 0.3519], ["O", 0.6935, 0.8366, 0.0883], ["Al", 0.9092, 0.9746, 0.7576], ["Si", 0.9385, 0.6346, 0.1324], ["O", 0.9084, 0.4112, 0.3771], ["N", 0.9701, 0.4987, 0.1714], ["O", 0.3641, 0.6963, 0.7935], ["Si", 0.1744, 0.2043, 0.3106], ["Si", 0.107, 0.5351, 0.2102], ["O", 0.4807, 0.6269, 0.4407], ["Al", 0.2178, 0.7145, 0.7586], ["Al", 0.2836, 0.973, 0.6818], ["Al", 0.1284, 0.1551, 0.8011], ["N", 0.9216, 0.6585, 0.99], ["O", 0.9212, 0.0597, 0.4073], ["O", 0.042, 0.8601, 0.015], ["O", 0.604, 0.0338, 0.6773], ["Si", 0.8547, 0.4669, 0.7379], ["O", 0.1572, 0.2343, 0.1697], ["N", 0.2154, 0.5211, 0.1254], ["Al", 0.5454, 0.6096, 0.0892], ["Al", 0.4617, 0.2068, 0.3645], ["O", 0.0241, 0.0497, 0.826], ["Al", 0.3091, 0.0571, 0.4084], ["Si", 0.5802, 0.5612, 0.5181], ["O", 0.1208, 0.6788, 0.6451], ["N", 0.9658, 0.8253, 0.7662], ["O", 0.0221, 0.8701, 0.2829], ["Si", 0.4208, 0.6046, 0.8944], ["O", 0.6028, 0.6701, 0.2193], ["N", 0.8474, 0.7039, 0.2225], ["N", 0.6864, 0.0331, 0.4699], ["O", 0.4876, 0.4747, 0.1247], ["N", 0.5059, 0.1963, 0.5168], ["O", 0.1139, 0.2344, 0.6743], ["O", 0.5761, 0.8836, 0.8564], ["O", 0.0131, 0.0746, 0.081], ["Al", 0.341, 0.4471, 0.0821], ["Al", 0.6125, 0.482, 0.7692], ["Al", 0.1022, 0.8362, 0.1605], ["O", 0.7529, 0.7882, 0.6274], ["Al", 0.5876, 0.9923, 0.3549], ["N", 0.0799, 0.278, 0.3836], ["O", 0.5939, 0.8506, 0.34], ["O", 0.5645, 0.2924, 0.998], ["O", 0.4804, 0.1078, 0.8463], ["N", 0.1691, 0.063, 0.3401], ["O", 0.1526, 0.6892, 0.8936], ["O", 0.0684, 0.6816, 0.1809], ["Al", 0.008, 0.5906, 0.5934], ["Al", 0.7126, 0.2134, 0.2626], ["O", 0.7985, 0.1523, 0.0594], ["O", 0.5852, 0.5766, 0.6539], ["Al", 0.5747, 0.2396, 0.8657], ["Si", 0.2218, 0.2237, 0.0482], ["Al", 0.9835, 0.9944, 0.9684], ["Al", 0.1771, 0.5573, 0.9726], ["Si", 0.8225, 0.9873, 0.4858], ["Si", 0.046, 0.4123, 0.4176], ["O", 0.5558, 0.3434, 0.7446], ["O", 0.5848, 0.427, 0.4976]]}, "run_times": ["r²SCAN and HSE06 on the channel's crystal in our DFT code (8 atoms): 8 s on 16 vCPUs (Intel Xeon).", "melt and quench of the insulator on the channel with PET-MAD, 10 runs (294 atoms): 1,476 to 3,070 s each on 16 vCPUs (AMD EPYC).", "r²SCAN relaxation of the stack in our DFT code, 10 runs (390 atoms): 144 to 233 s each on 16 vCPUs (AMD EPYC, Intel Xeon).", "melt, quench and vibrations of the glass with PET-MAD, on its energy's gradient, 6 runs (125 atoms): 3,963 to 4,292 s each on 4 vCPUs (AMD EPYC).", "r²SCAN relaxation of the glass in our DFT code, 6 runs (125 atoms): 87 to 322 s each on 16 vCPUs (AMD EPYC).", "levels of the glass in our DFT code, once with HSE06 and twice with dielectric-dependent PBE0, 6 runs (125 atoms): 143 to 251 s each on 16 vCPUs (AMD EPYC, Intel Xeon)."]}